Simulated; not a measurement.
{"material": "amorphous Al₅₅Si₄₅ oxynitride with 6% N", "family": "silicate glasses and oxynitrides", "design": {"base": "Al", "second": "Si", "second_percent": 45, "third": null, "third_percent": 0, "fourth": null, "fourth_percent": 0, "nitrogen": 6}, "nominal_atomic_percent": {"Al": 20.56, "N": 3.76, "O": 58.86, "Si": 16.82}, "method": "One cell of this glass, which learned potentials quenched from the melt and DFT then relaxed. One cell's values scatter about the glass's. Springs kept the hot anions from pairing. So fast a quench leaves more disorder than a real glass has, and the composition may really crystallise or unmix. VASP then calculated the cells in r²SCAN+rVV10 at one k-point, without spin. A learned potential proposes how the ions follow a strain or a field, and directions in which it slides are pinned. That can leave one cell's modulus a fifth too high. The moduli are Voigt's averages, an upper bound. Neighbours are counted within 1.32 times the cation's usual distance to its three nearest anions, and their means are over the cations. The mean bond length averages each kind of bond's median. The formation energy is from the elements' crystals and molecules, with no correction. The electrons' responses are plain r²SCAN's. The spectrum is of independent electrons on a finer mesh, with the empty bands raised by HSE06's shift. Tauc's line is fitted where α is 30,000 to 200,000 per cm, and no gap is given where it ends well below the cells' lowest transitions. The index is at 633 nm, from ε∞ in a finite field, with that spectrum's dispersion.", "check_against_measurements": {"summary": "Against measurements on dense films and bulk glasses of oxides and oxynitrides, this method's mean error, and its root-mean-square error in a change, were: density 1% low and 5% (45 cases); Young's modulus 18% low and 21% (29 cases); index 1% high and 3% (34 cases); dielectric constant κ 3% low and 37% (76 cases); Tauc gap 13% low and 23% (31 cases, and 1 with no value). Over amorphous materials of all sorts, they were 1% high and 2% for 50 bond lengths, and 1% high and 13% for 53 coordination numbers. No formation energy or thermal conductivity was compared.", "properties": {"density": {"bar": "met", "least_change_taken_as_resolved": "12%"}, "Young's modulus": {"bar": "missed, with an error in a change of 21% (23% among films), against a bar of 11% and 64% for predicting no change", "least_change_taken_as_resolved": "26%"}, "refractive index": {"bar": "missed, with an error in a change of 4.1% among films, against a bar of 3.5% and 19% for predicting no change", "least_change_taken_as_resolved": "7%"}, "dielectric constant κ": {"bar": "missed, with an error in a change of 37% (45% among films), against a bar of 15% and 90% for predicting no change", "least_change_taken_as_resolved": "45%"}, "Tauc gap": {"bar": "missed, with an error in a change of 23%, against a bar of 9% and 39% for predicting no change", "least_change_taken_as_resolved": "26%"}, "mean bond length": {"bar": "missed, with an error in a change of 2.7% among films, against a bar of 2% and 22% for predicting no change", "least_change_taken_as_resolved": "4%"}, "mean coordination number": {"bar": "missed, with an error in a change of 13% (15% among films), against a bar of 10% and 69% for predicting no change", "least_change_taken_as_resolved": "17%"}}}, "atoms_in_the_cell": {"Al": 20, "N": 4, "O": 58, "Si": 17}, "density_g_per_cm3": 2.779, "youngs_modulus_gpa": 118.157, "mean_coordination": 4.27, "mean_bond_length_angstrom": 1.732, "formation_energy_ev_per_atom": -2.911, "bulk_modulus_gpa": 67.431, "shear_modulus_gpa": 48.908, "failures": [], "structure_from_the_learned_potential": {"cubic_cell_side_angstrom": 10.627, "positions_angstrom": {"Al": [[0.778, 1.048, 9.183], [1.162, 4.053, 3.05], [7.918, 6.354, 3.724], [6.463, 6.665, 6.426], [10.447, 1.441, 1.798], [2.553, 8.1, 9.629], [10.162, 8.338, 3.209], [7.612, 3.572, 7.385], [0.507, 5.81, 5.515], [9.307, 3.514, 3.841], [5.331, 4.114, 5.709], [9.244, 7.093, 0.7], [7.011, 8.149, 1.82], [9.065, 7.653, 6.25], [6.118, 0.541, 0.931], [3.234, 7.474, 6.577], [5.248, 3.507, 1.653], [10.48, 6.561, 8.61], [7.921, 0.269, 3.243], [8.882, 0.413, 10.371]], "N": [[2.29, 9.466, 0.271], [0.832, 0.765, 3.348], [5.441, 10.423, 7.157], [10.568, 4.861, 9.09]], "O": [[1.955, 7.042, 0.318], [5.288, 5.778, 4.945], [3.844, 7.263, 3.272], [8.062, 4.671, 3.784], [8.053, 10.565, 6.436], [8.621, 7.544, 2.539], [6.336, 6.931, 2.892], [9.276, 3.123, 0.083], [10.159, 6.426, 6.89], [9.353, 9.86, 3.955], [10.17, 7.267, 4.632], [7.316, 1.428, 10.524], [5.632, 1.7, 2.271], [1.497, 8.203, 2.91], [1.737, 5.631, 2.696], [8.121, 9.576, 9.888], [10.513, 0.726, 6.02], [1.11, 7.848, 8.55], [9.512, 0.709, 8.582], [7.742, 7.565, 7.624], [9.267, 7.368, 9.548], [2.03, 8.717, 6.204], [2.471, 1.471, 9.964], [6.459, 0.562, 4.521], [0.011, 0.811, 0.148], [1.254, 4.505, 6.805], [6.734, 2.235, 6.633], [5.051, 7.754, 6.637], [7.666, 7.21, 5.229], [2.179, 6.503, 5.112], [9.948, 5.534, 0.988], [0.09, 4.433, 4.475], [6.83, 3.778, 1.03], [3.989, 3.184, 0.535], [3.768, 0.851, 4.121], [4.707, 4.871, 2.521], [2.868, 3.953, 8.953], [6.015, 8.387, 9.109], [2.429, 2.963, 3.43], [6.771, 9.871, 2.084], [10.036, 9.095, 6.998], [0.754, 2.476, 8.266], [10.426, 8.416, 1.298], [3.601, 8.643, 8.361], [8.837, 0.677, 1.763], [5.418, 2.997, 4.402], [8.952, 1.705, 4.158], [1.286, 3.613, 0.455], [3.049, 6.157, 7.674], [7.427, 7.395, 0.313], [4.697, 0.097, 0.106], [10.372, 3.116, 2.431], [9.306, 3.6, 6.93], [3.839, 3.877, 6.512], [6.616, 4.899, 6.742], [1.339, 10.39, 8.194], [2.834, 0.963, 1.779], [7.326, 3.664, 9.059]], "Si": [[5.23, 1.522, 3.89], [7.646, 3.094, 10.486], [2.307, 6.85, 3.513], [9.482, 0.08, 7.119], [1.451, 8.326, 1.178], [5.14, 8.993, 7.875], [7.657, 8.116, 9.321], [2.674, 3.132, 10.299], [1.082, 9.062, 7.418], [6.567, 0.644, 6.379], [3.129, 0.285, 0.367], [10.219, 0.632, 4.442], [2.441, 1.373, 3.281], [5.001, 6.13, 3.391], [10.433, 4.316, 0.041], [0.045, 3.79, 7.774], [2.816, 4.584, 7.48]]}}, "structure_relaxed_by_dft": {"cubic_cell_side_angstrom": 10.614, "positions_angstrom": {"Al": [[0.774, 1.041, 9.181], [1.157, 4.051, 3.048], [7.899, 6.343, 3.711], [6.459, 6.665, 6.421], [10.432, 1.439, 1.803], [2.553, 8.079, 9.614], [10.143, 8.337, 3.211], [7.607, 3.577, 7.367], [0.516, 5.802, 5.516], [9.293, 3.514, 3.846], [5.338, 4.113, 5.688], [9.235, 7.083, 0.709], [7.0, 8.138, 1.81], [9.065, 7.636, 6.232], [6.116, 0.534, 0.915], [3.24, 7.477, 6.578], [5.245, 3.503, 1.664], [10.477, 6.561, 8.607], [7.899, 0.272, 3.239], [8.873, 0.414, 10.376]], "N": [[2.297, 9.443, 0.267], [0.827, 0.734, 3.345], [5.416, 10.44, 7.159], [10.559, 4.858, 9.082]], "O": [[1.926, 7.021, 0.305], [5.273, 5.776, 4.933], [3.834, 7.273, 3.257], [8.035, 4.659, 3.778], [8.033, 10.541, 6.439], [8.61, 7.532, 2.534], [6.328, 6.928, 2.887], [9.271, 3.11, 0.084], [10.162, 6.421, 6.888], [9.324, 9.852, 3.955], [10.166, 7.266, 4.634], [7.304, 1.432, 10.502], [5.629, 1.685, 2.26], [1.487, 8.199, 2.908], [1.734, 5.629, 2.7], [8.108, 9.562, 9.906], [10.489, 0.736, 6.022], [1.118, 7.84, 8.527], [9.494, 0.7, 8.588], [7.745, 7.554, 7.617], [9.271, 7.371, 9.547], [2.036, 8.719, 6.185], [2.465, 1.464, 9.953], [6.455, 0.561, 4.518], [0.018, 0.798, 0.161], [1.264, 4.495, 6.796], [6.741, 2.246, 6.604], [5.056, 7.759, 6.623], [7.663, 7.197, 5.22], [2.184, 6.498, 5.116], [9.938, 5.524, 0.997], [0.087, 4.436, 4.472], [6.825, 3.777, 1.033], [3.995, 3.166, 0.539], [3.765, 0.83, 4.118], [4.687, 4.885, 2.493], [2.868, 3.942, 8.944], [6.012, 8.38, 9.091], [2.416, 2.948, 3.426], [6.758, 9.857, 2.082], [10.028, 9.085, 6.981], [0.736, 2.469, 8.271], [10.406, 8.418, 1.301], [3.597, 8.622, 8.344], [8.813, 0.685, 1.759], [5.401, 2.998, 4.371], [8.938, 1.71, 4.153], [1.287, 3.597, 0.461], [3.057, 6.148, 7.664], [7.413, 7.366, 0.306], [4.694, 0.089, 0.094], [10.357, 3.108, 2.439], [9.3, 3.604, 6.912], [3.86, 3.859, 6.512], [6.616, 4.902, 6.724], [1.331, 10.38, 8.186], [2.831, 0.962, 1.776], [7.33, 3.673, 9.043]], "Si": [[5.219, 1.512, 3.878], [7.64, 3.092, 10.471], [2.301, 6.852, 3.516], [9.464, 0.079, 7.119], [1.444, 8.316, 1.172], [5.135, 8.999, 7.862], [7.653, 8.103, 9.31], [2.677, 3.122, 10.291], [1.085, 9.058, 7.4], [6.555, 0.65, 6.372], [3.126, 0.279, 0.365], [10.2, 0.633, 4.444], [2.431, 1.355, 3.281], [4.987, 6.134, 3.379], [10.424, 4.308, 0.044], [0.05, 3.79, 7.767], [2.828, 4.572, 7.47]]}}, "run_times": ["melt and quench on the learned potential PET-MAD-S 1.6, 6 runs (99 to 104 atoms): 7,031 to 8,059 s each on 4 vCPUs (AMD EPYC).", "r²SCAN+rVV10 relaxation in VASP, 6 runs (99 to 104 atoms): 172 to 389 s each on 16 vCPUs (AMD EPYC, Intel Xeon).", "r²SCAN response to a field in VASP, 4 runs (99 to 104 atoms): 761 to 1,261 s each on 16 vCPUs (AMD EPYC, Intel Xeon).", "r²SCAN+rVV10 force constants in VASP, 4 runs (99 to 104 atoms): 368 to 844 s each on 16 vCPUs (AMD EPYC, Intel Xeon).", "r²SCAN+rVV10 elastic constants in VASP, 6 runs (99 to 104 atoms): 587 to 1,100 s each on 16 vCPUs (AMD EPYC, Intel Xeon).", "HSE06 levels in VASP, 4 runs (99 to 104 atoms): 102 to 141 s each on 16 vCPUs (AMD EPYC, Intel Xeon).", "r²SCAN optical spectrum in VASP, 4 runs (99 to 104 atoms): 335 to 891 s each on 16 vCPUs (AMD EPYC, Intel Xeon).", "r²SCAN response to a field in VASP (again, by damped steps, as the Born charges had missed their sum rule) (102 atoms): 1,218 s on 16 vCPUs (AMD EPYC)."]}